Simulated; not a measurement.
{"formula": "Li2Al(CO3)(PO4)", "space_group": "P2_1/m", "property": "orbital make-up of the electronic states", "method": {"name": "r²SCAN, with Löwdin's projections of the states", "program": "our DFT code", "known_error": "In our tests on 61 crystals, our DFT code and VASP agreed within 0.05 eV on a centre and 1 point on a share nine times in ten, but another choice of orbitals often changes a share by 10 to 60% of itself, and typically moves a centre by 0.1 eV, or by 0.3 for an early metal's d and 0.7 for a metal's p."}, "notes": ["Our DFT code projects the states on free atoms' orbitals, made orthogonal by Löwdin's method, and our own script averages over energy, so counts and shares are approximate.", "A shell's centre is the mean energy of the middle 80% of its filled states, over all its element's atoms, and its marks are the means around their 10% and 90% points. Its count includes its share of the bonds, so a formally empty shell has one too.", "What a shell has below the lowest energy that is counted, as in the 2s bands of N, O and F, is left out, so its count can be short.", "Energies are from the valence-band top, and states are counted down to −12 eV. A shell may have gaps between its marks, so its centre is a mean and needn't be a level. Weight in a distant band can pull a mark far out, and the centre too.", "The shares of the highest filled and the lowest empty state are means over any states that are degenerate with them. Those within 0.3 eV can differ, since a flatter band nearby can outweigh that state.", "The rest of the states lies in shells that aren't named, such as most elements' outer s, or in no orbital, as between the atoms. At the lowest empty state it is so large that the named shells are a poor description. Most metals' empty p shells aren't projected on, so their neighbours' counts and shares take in part of that weight.", "The remaining notes are on the crystal's structure and ground state.", "The gap in r²SCAN is typically 20 to 30% too narrow, by our tests."], "structure": {"cell": {"a": 4.949, "b": 6.143, "c": 8.292, "beta": 94.32}, "sites": [["Li", "4f", 0.2216, 0.015, 0.2896], ["Al", "2e", 0.7912, 0.25, 0.1541], ["C", "2e", 0.7336, 0.25, 0.4373], ["P", "2e", 0.2719, 0.25, 0.925], ["O", "2e", 0.1417, 0.25, 0.0883], ["O", "2e", 0.536, 0.25, 0.3224], ["O", "2e", 0.582, 0.25, 0.9629], ["O", "2e", 0.6945, 0.25, 0.5846], ["O", "2e", 0.971, 0.25, 0.3805], ["O", "4f", 0.1821, 0.0505, 0.8259]], "relaxed_in": "r²SCAN", "starting_structure": "a calculated one from the Materials Project"}, "values": {"filled_shells": {"Al 3p": {"electrons_per_atom": 0.7, "centre_eV": -5.39, "lower_mark_eV": -8.2, "upper_mark_eV": -2.2}, "C 2p": {"electrons_per_atom": 1.4, "centre_eV": -5.74, "lower_mark_eV": -6.5, "upper_mark_eV": -4.7}, "P 3p": {"electrons_per_atom": 1.1, "centre_eV": -5.42, "lower_mark_eV": -6.9, "upper_mark_eV": -2.8}, "O 2p": {"electrons_per_atom": 5.0, "centre_eV": -3.01, "lower_mark_eV": -6.9, "upper_mark_eV": -0.6}}, "shares_within_0.3_eV_of_the_valence_band_top_percent": {"O 2p": 98, "the rest": 1}, "shares_within_0.3_eV_of_the_conduction_band_bottom_percent": {"C 2p": 54, "O 2p": 36, "Al 3p": 1, "the rest": 9}, "shares_of_the_highest_filled_state_percent": {"O 2p": 99, "the rest": 1}, "shares_of_the_lowest_empty_state_percent": {"Al 3p": 1, "O 2p": 1, "the rest": 98}}, "ground_state": {"method": "r²SCAN", "program": "our DFT code", "energy_above_hull_meV_per_atom": 24, "magnetic_order": "none"}, "run_times": {"this_property": ["Our DFT code, r²SCAN single point with density of states (24 atoms, 60 k-points, 693-point k-mesh for the density of states): 45 s on 16 vCPUs (Intel Xeon)."]}}